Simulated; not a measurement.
{"series": "A molecule parts over two of the surface's atoms (the etchant: HF; the surface: GaN(10-10), with one NH₂ on each top Ga and one H on each top N; the atoms to which its halves are drawn: Ga and NH₂)", "what_changes": "the proton's relay", "about": "These values are gathered from the members' own records, and the series may have further members that aren't given here. A pair of members is compared in the methods that have both. The methods disagree on it if two put it in opposite orders, each by more than any stated margin, and it's otherwise too close to tell if one is within that margin. Signs are counted likewise. A percentage is null where the mean size is within the margin. Agreement between methods doesn't show that they're right.", "quantities": [{"quantity": "the largest rise on the whole way from the reactants to the products, any desorption included, in eV", "methods_and_checks": ["Plane-wave PAW DFT on slabs in VASP 6.6.1, with no zero-point terms. A learned potential proposed the structures, r²SCAN+rVV10 converged them, and any other method is a single point on those. This sort of step hasn't been checked against measurements. Where 17 saddles from the same search were set against experiments, mostly for small molecules on silicon and metals, r²SCAN+rVV10's energy from the gas was off by 0.38 eV on average (70% of their mean size), and too low in 16. These checks, and any counts of repeated searches, are from calculations in our DFT code, another code. The quickest 26 of 28 steps that were searched afresh in both codes had the same sort of outcome, though in one a search found only a part of the path. Their r²SCAN+rVV10 barriers and other energies differed by a mean 0.018 eV (under 2%), and by at most 0.05 eV but for two reaction energies (0.13 and 0.28 eV), whose searches probably found different products. The other 2 weren't compared. RPBE has no dispersion term, so can put a state that dispersion binds, as it does a large adsorbed molecule, far too high. The methods' agreement is therefore also counted without it."], "members": [{"member": "HF", "note": "Its own record lists a doubt. Its path starts with one bond already parted, for which no saddle was located. It includes the relay's own desorption.", "r²SCAN+rVV10": 1.31, "HSE06-D3(BJ)": 1.27, "rev-vdW-DF2": 1.23, "RPBE": 0.9}, {"member": "H₂O", "note": "It includes the relay's own desorption. In r²SCAN+rVV10 its surface after the step lies 0.16 eV above the lowest product found, so a better way to the gas may need up to that much less.", "r²SCAN+rVV10": 0.99, "HSE06-D3(BJ)": 0.9, "rev-vdW-DF2": 0.88, "RPBE": 0.61}, {"member": "NH₃", "note": "Only a later part of the step has a saddle."}, {"member": "none", "note": "Only a later part of the step has a saddle."}], "agreement": {"margin": 0.03, "all methods but RPBE": {"on_each_member's_sign": {"agree": 2, "disagree": 0}, "on_each_pair's_order": {"agree": 1, "disagree": 0}}, "all methods": {"on_each_member's_sign": {"agree": 2, "disagree": 0}, "on_each_pair's_order": {"agree": 1, "disagree": 0}}, "HSE06-D3(BJ) against r²SCAN+rVV10": {"on_each_member's_sign": {"agree": 2, "disagree": 0}, "on_each_pair's_order": {"agree": 1, "disagree": 0}, "mean_difference": -0.065, "mean_absolute_difference_as_percent_of_the_mean_size": 5.7, "mean_absolute_difference_in_changes_between_members_as_percent_of_their_mean_size": 15.6}, "rev-vdW-DF2 against r²SCAN+rVV10": {"on_each_member's_sign": {"agree": 2, "disagree": 0}, "on_each_pair's_order": {"agree": 1, "disagree": 0}, "mean_difference": -0.095, "mean_absolute_difference_as_percent_of_the_mean_size": 8.3, "mean_absolute_difference_in_changes_between_members_as_percent_of_their_mean_size": 9.4}, "RPBE against r²SCAN+rVV10": {"on_each_member's_sign": {"agree": 2, "disagree": 0}, "on_each_pair's_order": {"agree": 1, "disagree": 0}, "mean_difference": -0.395, "mean_absolute_difference_as_percent_of_the_mean_size": 34.3, "mean_absolute_difference_in_changes_between_members_as_percent_of_their_mean_size": 9.4}}}, {"quantity": "the reaction energy, in eV", "methods_and_checks": ["Plane-wave PAW DFT on slabs in VASP 6.6.1, with no zero-point terms. A learned potential proposed the structures, r²SCAN+rVV10 converged them, and any other method is a single point on those. This sort of step hasn't been checked against measurements. Where 17 saddles from the same search were set against experiments, mostly for small molecules on silicon and metals, r²SCAN+rVV10's energy from the gas was off by 0.38 eV on average (70% of their mean size), and too low in 16. These checks, and any counts of repeated searches, are from calculations in our DFT code, another code. The quickest 26 of 28 steps that were searched afresh in both codes had the same sort of outcome, though in one a search found only a part of the path. Their r²SCAN+rVV10 barriers and other energies differed by a mean 0.018 eV (under 2%), and by at most 0.05 eV but for two reaction energies (0.13 and 0.28 eV), whose searches probably found different products. The other 2 weren't compared. RPBE has no dispersion term, so can put a state that dispersion binds, as it does a large adsorbed molecule, far too high. The methods' agreement is therefore also counted without it. A relay comes back unchanged, so it can't change this energy. Any differences here only show which forms of the surface and the product each case's search found."], "members": [{"member": "HF", "note": "Its own record lists a doubt.", "r²SCAN+rVV10": -0.93, "HSE06-D3(BJ)": -0.84, "rev-vdW-DF2": -0.89, "RPBE": -1.08}, {"member": "H₂O", "note": "It's to the lowest product found. The path's own is -0.78 eV in r²SCAN+rVV10.", "r²SCAN+rVV10": -0.94, "HSE06-D3(BJ)": -0.84, "rev-vdW-DF2": -0.9, "RPBE": -1.08}, {"member": "NH₃", "note": "Its own record lists a doubt.", "r²SCAN+rVV10": -0.93, "HSE06-D3(BJ)": -0.84, "rev-vdW-DF2": -0.9, "RPBE": -1.09}, {"member": "none", "note": "Its own record lists a doubt.", "r²SCAN+rVV10": -0.94, "HSE06-D3(BJ)": -0.84, "rev-vdW-DF2": -0.9, "RPBE": -1.08}], "agreement": {"margin": 0.03, "all methods but RPBE": {"on_each_member's_sign": {"agree": 4, "disagree": 0}, "on_each_pair's_order": {"agree": 0, "disagree": 0, "too_close_to_tell": 6}}, "all methods": {"on_each_member's_sign": {"agree": 4, "disagree": 0}, "on_each_pair's_order": {"agree": 0, "disagree": 0, "too_close_to_tell": 6}}, "HSE06-D3(BJ) against r²SCAN+rVV10": {"on_each_member's_sign": {"agree": 4, "disagree": 0}, "on_each_pair's_order": {"agree": 0, "disagree": 0, "too_close_to_tell": 6}, "mean_difference": 0.095, "mean_absolute_difference_as_percent_of_the_mean_size": 10.2, "mean_absolute_difference_in_changes_between_members_as_percent_of_their_mean_size": null}, "rev-vdW-DF2 against r²SCAN+rVV10": {"on_each_member's_sign": {"agree": 4, "disagree": 0}, "on_each_pair's_order": {"agree": 0, "disagree": 0, "too_close_to_tell": 6}, "mean_difference": 0.0375, "mean_absolute_difference_as_percent_of_the_mean_size": 4.0, "mean_absolute_difference_in_changes_between_members_as_percent_of_their_mean_size": null}, "RPBE against r²SCAN+rVV10": {"on_each_member's_sign": {"agree": 4, "disagree": 0}, "on_each_pair's_order": {"agree": 0, "disagree": 0, "too_close_to_tell": 6}, "mean_difference": -0.148, "mean_absolute_difference_as_percent_of_the_mean_size": 15.8, "mean_absolute_difference_in_changes_between_members_as_percent_of_their_mean_size": null}}}, {"quantity": "the adsorption energy, in eV", "methods_and_checks": ["Plane-wave PAW DFT on slabs in VASP 6.6.1, with no zero-point terms. A learned potential proposed the structures, r²SCAN+rVV10 converged them, and any other method is a single point on those. This sort of step hasn't been checked against measurements. Where 17 saddles from the same search were set against experiments, mostly for small molecules on silicon and metals, r²SCAN+rVV10's energy from the gas was off by 0.38 eV on average (70% of their mean size), and too low in 16. These checks, and any counts of repeated searches, are from calculations in our DFT code, another code. The quickest 26 of 28 steps that were searched afresh in both codes had the same sort of outcome, though in one a search found only a part of the path. Their r²SCAN+rVV10 barriers and other energies differed by a mean 0.018 eV (under 2%), and by at most 0.05 eV but for two reaction energies (0.13 and 0.28 eV), whose searches probably found different products. The other 2 weren't compared. RPBE has no dispersion term, so can put a state that dispersion binds, as it does a large adsorbed molecule, far too high. The methods' agreement is therefore also counted without it."], "members": [{"member": "H₂O", "r²SCAN+rVV10": -1.56, "HSE06-D3(BJ)": -1.45, "rev-vdW-DF2": -1.44, "RPBE": -0.76}, {"member": "NH₃", "note": "Its own record lists a doubt. Its path starts with one bond already parted, for which no saddle was located.", "r²SCAN+rVV10": -1.24, "HSE06-D3(BJ)": -1.12, "rev-vdW-DF2": -1.1, "RPBE": -0.39}, {"member": "none", "note": "Its own record lists a doubt. Its path starts with one bond already parted, for which no saddle was located.", "r²SCAN+rVV10": -0.66, "HSE06-D3(BJ)": -0.58, "rev-vdW-DF2": -0.58, "RPBE": -0.28}], "agreement": {"margin": 0.03, "all methods but RPBE": {"on_each_member's_sign": {"agree": 3, "disagree": 0}, "on_each_pair's_order": {"agree": 3, "disagree": 0}}, "all methods": {"on_each_member's_sign": {"agree": 3, "disagree": 0}, "on_each_pair's_order": {"agree": 3, "disagree": 0}}, "HSE06-D3(BJ) against r²SCAN+rVV10": {"on_each_member's_sign": {"agree": 3, "disagree": 0}, "on_each_pair's_order": {"agree": 3, "disagree": 0}, "mean_difference": 0.103, "mean_absolute_difference_as_percent_of_the_mean_size": 9.0, "mean_absolute_difference_in_changes_between_members_as_percent_of_their_mean_size": 4.4}, "rev-vdW-DF2 against r²SCAN+rVV10": {"on_each_member's_sign": {"agree": 3, "disagree": 0}, "on_each_pair's_order": {"agree": 3, "disagree": 0}, "mean_difference": 0.113, "mean_absolute_difference_as_percent_of_the_mean_size": 9.8, "mean_absolute_difference_in_changes_between_members_as_percent_of_their_mean_size": 6.7}, "RPBE against r²SCAN+rVV10": {"on_each_member's_sign": {"agree": 3, "disagree": 0}, "on_each_pair's_order": {"agree": 3, "disagree": 0}, "mean_difference": 0.677, "mean_absolute_difference_as_percent_of_the_mean_size": 58.7, "mean_absolute_difference_in_changes_between_members_as_percent_of_their_mean_size": 52.2}}}]}